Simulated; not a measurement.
{"formula": "La2Ni3IrGa4", "space_group": "P-4m2", "property": "optical response and colour of a metal", "method": {"name": "r²SCAN", "program": "dft", "known_error": "In our tests on 21 metals, its reflectance near 633 nm missed the measured one by 4 percentage points in the median, but by 19 to 28 in copper, TiN and AuAl₂, and in an earlier test by 38 in VN."}, "notes": ["The spectrum is that of independent particles, without local fields or spin–orbit coupling. The free electrons' damping isn't calculated, but taken as 0.1 eV. The transitions between bands are smeared by 0.1 eV, and their lifetimes, which would smooth peaks and dips, are left out.", "A reflectance is a flat surface's at normal incidence, and the colour is that of its mirror reflection in daylight. They and ε are means over polarisations. The film is free-standing and has that mean ε, and the sunlight is AM1.5G. The sphere is far smaller than the wavelength, and a value for a range is a mean over photon energy.", "r²SCAN misplaces the f levels of La, so the transitions from or to them are unreliable.", "The lowest plasmon is taken as the first energy at which ε₁ rises through zero with an ε₂ under 2, or under 5 if that zero is sharp. The strongest peak of energy loss can lie far higher. Over 8 eV ε₁ often grazes zero, so the plasmon can be many eV wide, and another zero could have counted. Its energy hasn't been tested against measurement."], "values": {"unscreened_plasma_energy_of_free_electrons_eV": 3.96, "least_unscreened_plasma_energy_over_polarisations_eV": 2.73, "polarisation_of_plasmon_and_onset": "across c", "lowest_plasmon_eV": 13.56, "interband_onset_eV": null, "reflectance_percent": {"450 nm": 51, "550 nm": 60, "633 nm": 57, "650 nm": 57}, "permittivity_at_633_nm": {"ε1": -2.8, "ε2": 21}, "interband_ε2": {"0.5 eV": 79, "0.75 eV": 58, "1 eV": 42, "1.25 eV": 24, "1.5 eV": 18, "2 eV": 21, "3 eV": 10, "5 eV": 7.0}, "plasmonic_quality_−ε1/ε2_at_633_nm": 0.14, "colour_CIELAB": {"L*": 81, "a*": -3, "b*": 7, "C*": 7}, "sunlight_absorbed_by_an_opaque_piece_percent": 38, "daylight_through_a_10_nm_film_percent": 25, "width_of_hyperbolic_range_eV": 0.0, "absorption_of_a_small_sphere_in_water_um2_per_um3": {"400 to 700 nm": 19, "700 to 1350 nm": 5.8}, "mean_interband_ε2_from_800_to_2500_nm": 43}, "structure": {"cell": {"a": 4.198, "c": 10.012}, "sites": [["La", "2g", 0, 0.5, 0.251], ["Ni", "1a", 0, 0, 0], ["Ni", "2g", 0, 0.5, 0.6261], ["Ir", "1b", 0.5, 0.5, 0], ["Ga", "1c", 0.5, 0.5, 0.5], ["Ga", "1d", 0, 0, 0.5], ["Ga", "2g", 0, 0.5, 0.8696]], "relaxed_in": "r²SCAN", "starting_structure": "a calculated one from the Alexandria database"}, "ground_state": {"method": "r²SCAN", "program": "dft", "energy_above_hull_meV_per_atom": 8, "magnetic_order": "none"}, "notes_on_the_results": {"notes": ["The free electrons' plasma energy is 3.96 eV (4.5 across c and 2.7 along c). The plasmon is given for light polarised across c, where the crystal conducts best. That polarisation's ε₁ first rises through zero at 4.05 eV, but with an ε₂ of 7.3 that is too damped to count as a plasmon. The lowest zero that is sharp, or has little loss, is the plasmon at 13.56 eV.", "For light polarised across c, the ε₂ of the transitions between bands is already over 1 at 0.3 eV, the lowest energy that is looked at, so no onset is given. A clear window, in which it stays under 1 just above the plasmon, is looked for only where the plasmon lies under 5 eV.", "At 633 nm, depending on the polarisation, it reflects 58% across c and 55% along c, a contrast of 3 points.", "The absorption of a small sphere of it in water has no strong, clear peak between 0.5 and 5 eV, but rises to 73 μm² per μm³ by 5 eV. The sphere's plasmon needs ε₁ near −3.5 and a small ε₂.", "From 5.67 eV to 6.41 eV, ε₁ is negative for one polarisation and positive for another, and that is the widest of several such stretches. But to count as hyperbolic it has to be larger in size than ε₂ in both, and no such range is 0.05 eV wide. Within that stretch it comes nearest at 6.12 eV, where ε is 0.74 + 5.7i across c and −1.3 + 6.8i along c."]}, "run_times": {"this_property": ["r²SCAN single point with independent-particle optics (10 atoms, 384 k-points, 192-point k-mesh for the optics, 174 bands, k·p interpolation between the k-points): 1.9 min on 4 vCPUs (AMD EPYC)."]}}